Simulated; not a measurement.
{"series": "Scattering at Pt2Si(112), with roughness on the atoms' scale", "what_changes": "the roughness", "about": "These values are gathered from the members' own records, and the series may have further members that aren't given here. A pair of members is compared in the methods that have both. The methods disagree on it if two put it in opposite orders, each by more than any stated margin, and it's otherwise too close to tell if one is within that margin. Signs are counted likewise. A percentage is null where the mean size is within the margin. Agreement between methods doesn't show that they're right.", "quantities": [{"quantity": "drift_lost", "methods_and_checks": ["Plane-wave PAW DFT in the DFT code gave the probabilities with which the face reflects each Bloch state at the Fermi level of a half-infinite crystal into each other one. Boltzmann's equation then gave what that costs a current along the face, with the crystal's own band velocities and one mean free path for all states. Nothing is fitted. Structures were relaxed in r²SCAN (with rVV10 under a sheet), in cells about 1 nm wide, but for steps and ordered layers. A learned potential first relaxed any defects and roughness, and annealed or melted any cover that was laid at random, which may have ordered. All methods share those structures. Faces and their endings were chosen by their geometry, and not by their energies. drift_lost is 0 for a face that keeps every electron's velocity along it, and 1 for a diffuse one, and it passes 1 where electrons are turned back. One minus it is the specularity that gives a thick film the same resistivity under Fuchs' boundary condition on this crystal's own Fermi surface. That isn't the one that the free-electron formula would fit, nor the share that keeps its wavevector. The added resistivity times the thickness is for one such face on a film that is much thicker than the mean free path, and doesn't depend on that path. Both are means over the current's directions in the face, unless one is named. A point defect's cross-section is the rise in drift_lost over the flat bare face's, times the area for each defect. The atoms are frozen. Left out are roughness on scales beyond the cell, any conduction by surface states or by a covering layer itself, collisions while an electron lingers at the face, and a thin film's own quantised bands. This method missed its lab check. The main method differed from 14 measured rises in resistivity of thin single-crystal films, of 6 elemental metals, by a factor of 1.8 on average (all too low), with a guessed roughness or cover and the other face diffuse. In the one magnet it was over fourfold too low. It differed from 12 measured effects of covering or roughening a face by a factor of 2.0 on average, and on differences between one metal's covers did hardly better than predicting none. Nearly all of those measurements are from one laboratory. No compound has a firm check. Earlier calculations of scattering at faces missed too. For adsorbates in eight small cells, a cutoff of 570 eV, a thicker slab and a denser self-consistent mesh each moved drift_lost by at most 1.5%, four times the summed k-points by at most 3% (but one bare face's by 7%), and a deeper and finer relaxation by at most 6%. Cells 1.5 times as wide moved it by at most 3% for four rough faces and by +13% for an oxidised one, and raised four lone adsorbates' cross-sections by 0 to 23%. A smearing of 0.2 eV can itself change a face's reflections. Quantum wave packets, in tight-binding models fitted to DFT, were run on wide unrelaxed films 4 to 10 nm thick, with a lifetime of 15 fs. Their rise over the bulk's resistivity was the following multiple of this model's for the same finite film: 1.07 to 1.4 for rough Cu(111) and Cu(100), 1.4 to 1.6 for rough Rh(111), 1.6 to 2.4 for rough Mo(100), 0.8 to 0.9 for flat Cu(111), 1.2 to 1.3 for flat Rh(111), and 1.6 to 1.9 for flat Mo(100). On flat Cu(100) they gave a rise of 2 to 4%, where this model gives under 0.5%."], "members": [{"member": "flat and bare", "r²SCAN": 0.789, "PBEsol": 0.78, "LAK": 0.801, "PBEsol+SOC": 0.813}, {"member": "half of a further layer, on random sites", "note": "A whole layer of the conductor is 2.04 Å thick.", "r²SCAN": 0.888, "PBEsol": 0.884, "LAK": 0.892, "PBEsol+SOC": 0.895}, {"member": "half of a further layer, as a strip between two straight steps", "note": "A whole layer of the conductor is 2.04 Å thick. Its steps are about 11.2 Å apart.", "r²SCAN": 0.905, "PBEsol": 0.894, "LAK": 0.934, "PBEsol+SOC": 0.89}], "agreement": {"margin": 0.02, "all methods": {"on_each_member's_sign": {"agree": 3, "disagree": 0}, "on_each_pair's_order": {"agree": 2, "disagree": 0, "too_close_to_tell": 1}}, "PBEsol against r²SCAN": {"on_each_member's_sign": {"agree": 3, "disagree": 0}, "on_each_pair's_order": {"agree": 2, "disagree": 0, "too_close_to_tell": 1}, "mean_difference": -0.008, "mean_absolute_difference_as_percent_of_the_mean_size": 0.9, "mean_absolute_difference_in_changes_between_members_as_percent_of_their_mean_size": 6.0}, "LAK against r²SCAN": {"on_each_member's_sign": {"agree": 3, "disagree": 0}, "on_each_pair's_order": {"agree": 2, "disagree": 0, "too_close_to_tell": 1}, "mean_difference": 0.015, "mean_absolute_difference_as_percent_of_the_mean_size": 1.7, "mean_absolute_difference_in_changes_between_members_as_percent_of_their_mean_size": 21.6}, "PBEsol+SOC against r²SCAN": {"on_each_member's_sign": {"agree": 3, "disagree": 0}, "on_each_pair's_order": {"agree": 2, "disagree": 0, "too_close_to_tell": 1}, "mean_difference": 0.00533, "mean_absolute_difference_as_percent_of_the_mean_size": 1.8, "mean_absolute_difference_in_changes_between_members_as_percent_of_their_mean_size": 33.6}}}]}